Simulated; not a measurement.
{"material": "amorphous HfSiO₄", "defect": "Ce in place of Si", "method": "These results are calculated by density functional theory, in the hybrid HSE06 unless a key names another functional. The film is modelled by 6 periodic cells, with no surface, which were chosen from 8 for a low energy, a wide gap and few dangling bonds. First the learned potential PET-MAD-S 1.6 quenched them from the melt at about 70 K/ps, with springs to keep hot anions from pairing. r²SCAN then aged each by keeping whichever of over 100 local disturbances lowered it, and r²SCAN+rVV10 relaxed it to zero stress. Plain r²SCAN then relaxed its atoms once more. Each site is a random Si atom of a cell. The film only relaxes about the defect, and isn't melted or annealed with it, so an impurity that was there during growth may be bonded otherwise. Our plane-wave PAW DFT code relaxed each charge at fixed volume and spin, first in r²SCAN (500 eV) from distorted starts and from the neighbouring charges' structures, and then in HSE06 (450 eV) from the best of those, at Γ. Spin–orbit coupling and zero-point motion are left out. Charged cells have Kumagai and Oba's correction, and vertical levels that of Gake et al., both in our own code, with the film's dielectric constants from perturbation theory in r²SCAN, at Γ in one to three of its cells.", "known_error": "In our tests, mostly on vacancies, H and main-group guests in oxides and nitrides, a site's thermodynamic level in HSE06 moved by 0.05 eV in VASP at the same structures (root mean square), by 0.2 in a cell four times as large, and by 0.2 with 60% more starts, which moved a mean of six sites by 0.1. Most hardly moved, and a few by 1 eV or more. Those starts moved HSE06's vertical levels by 0.4 eV, and formation energies in both HSE06 and r²SCAN by 0.2, apart from two sites in Si₃N₄. Where we compared them, HSE06's gaps of such cells lay from about 1.5 eV under measured ones (SiO₂ and AlN) to about 1 over (Nb₂O₅), so whether a level near an edge is in a real film's gap isn't settled.", "check_against_measurements": "In HSE06, eleven vertical levels in amorphous oxides were 0.9 eV from measured absorption, photoemission and detrapping energies (root mean square), which misses our bar of 0.6, though an absorption also has the attraction that these leave out. The error in a change was 1.2 eV, against 2.1 for predicting none. HSE06's thermodynamic levels in two silicate glasses failed against redox potentials in melts: under 80% of pairs were in order, and changes were worse than predicting none. A melt compensates each charge and these cells don't, and the errors follow the defect's charge, by about 1 eV for each unit.", "definitions": "A level is the Fermi level at which two relaxed charges are equal in energy, whatever barrier lies between them. A vertical level keeps the atoms of its first charge, and has no attraction between electron and hole. Each method's edges are its own highest filled and lowest empty levels of the same cell with nothing added. They can be tail states, and they and the film's own traps can lie on the miscoordinated atoms that a fast quench leaves. U is the level at which a charge gains an electron less that at which it loses one. It is given only at sites where every carrier is on or beside the defect, and the spin on the Ce changes in both steps with no bond between anions made or broken, so its mean needn't be the difference of the mean levels. A carrier counts as spread if under about half of it lies in a sphere of 15 atoms' volume. So small a cell can't hold a shallow, hydrogen-like state. A state with no unpaired electron is spin-restricted. Each method has its own state of each charge, which is the lowest that it found, except that one with a spread carrier has to be 0.7 eV lower to count, and one with a carrier trapped elsewhere 0.5 eV. Charges that weren't tried can be lower, as the film itself can trap further carriers. A bond is any contact within 0.45 Å of the covalent radii's sum that no third atom bridges at over 80°. Formation energies have the Fermi level at the method's own valence edge, and exchange atoms with fcc Ce and Si. They leave out what the glass itself gained, where undoing the defect shows a gain. If the Ce held all the change, its formal valence would be the charge plus 4. An atom's spin or share is that in its Voronoi cell.", "charges_tried": ["+1", "0", "−1"], "site": "1 of 6", "place_angstrom": [7.07, 10.86, 6.71], "bonds_of_the_Si_that_was_there_in_r2scan": "O at 1.61, O at 1.61, O at 1.61, O at 1.63 Å", "the_host_cells_atoms_by_number_of_bonds_in_r2scan": {"Hf": {"5": 2, "6": 12, "7": 2, "8": 2}, "O": {"2": 36, "3": 31, "4": 5}, "Si": {"4": 17, "5": 1}}, "structure_before_relaxing_made_from_the_r2scan_host": {"lattice_angstrom": [[11.572, 0.355, 0.356], [0.357, 11.033, -0.283], [0.352, -0.285, 11.253]], "positions_angstrom": {"Hf1": [3.25, 3.2, 6.67], "Hf2": [8.77, 5.44, 6.01], "Hf3": [0.59, 6.2, 6.61], "Hf4": [2.67, 8.62, 6.15], "Hf5": [2.84, 6.57, 9.41], "Hf6": [0.67, 9.71, -0.12], "Hf7": [3.5, 2.41, 3.36], "Hf8": [0.32, 1.63, 1.77], "Hf9": [6.57, 3.13, 6.55], "Hf10": [3.47, 0.75, 0.31], "Hf11": [0.49, 3.52, 4.79], "Hf12": [5.27, 6.72, 6.67], "Hf13": [10.59, 7.65, 10.1], "Hf14": [1.68, 0.74, 9.2], "Hf15": [11.48, 4.37, 10.07], "Hf16": [1.31, 0.48, 5.88], "Hf17": [6.05, 4.79, 9.26], "Hf18": [9.54, 1.51, 6.75], "O19": [0.95, 11.45, 3.17], "O20": [2.25, 2.2, 5.0], "O21": [1.36, 9.3, 1.7], "O22": [9.23, 7.22, 6.86], "O23": [10.44, 0.63, 1.52], "O24": [2.72, 4.37, 1.02], "O25": [3.57, 7.61, -0.39], "O26": [12.03, 2.6, 9.55], "O27": [6.79, 7.86, 6.3], "O28": [2.51, 6.87, 7.48], "O29": [1.27, 7.74, 10.05], "O30": [8.77, 8.81, 4.76], "O31": [7.35, 1.3, 6.93], "O32": [4.82, 6.25, 8.56], "O33": [0.79, 5.78, 1.98], "O34": [4.19, 7.6, 5.08], "O35": [7.98, 6.93, 1.69], "O36": [8.7, 7.55, 10.51], "O37": [-0.24, 2.93, 3.08], "O38": [8.14, 6.01, 4.29], "O39": [10.87, 5.4, 5.78], "O40": [4.35, 8.7, 7.47], "O41": [11.38, 2.32, 6.17], "O42": [5.96, 10.83, 7.88], "O43": [2.33, 1.64, 7.45], "O44": [4.88, 3.63, 7.69], "O45": [1.59, -0.82, 7.57], "O46": [10.54, 9.04, 8.75], "O47": [7.94, 2.31, 10.97], "O48": [0.63, 8.27, 6.69], "O49": [7.37, 4.51, 2.29], "O50": [1.61, 0.21, 11.35], "O51": [9.88, 5.38, 2.55], "O52": [4.13, 5.16, 5.46], "O53": [1.75, 9.58, 4.54], "O54": [8.53, -0.8, 2.84], "O55": [9.13, 0.39, 5.13], "O56": [3.86, 10.68, 9.33], "O57": [8.26, 9.83, 7.06], "O58": [7.31, 3.33, 8.68], "O59": [2.26, 4.65, 9.83], "O60": [8.8, 3.46, 6.42], "O61": [4.78, 4.02, 10.45], "O62": [3.35, 6.24, 2.9], "O63": [3.01, 2.12, 10.37], "O64": [1.59, 4.37, 6.51], "O65": [11.44, 6.11, 8.83], "O66": [4.05, 9.95, 0.64], "O67": [9.31, 1.62, 8.73], "O68": [11.15, 5.99, 11.46], "O69": [11.04, 9.53, 3.81], "O70": [12.18, 10.65, 9.55], "O71": [4.76, 1.98, 5.74], "O72": [7.08, 1.96, 2.25], "O73": [11.33, 11.1, 6.94], "O74": [7.05, 5.64, 10.69], "O75": [2.15, 4.15, 3.54], "O76": [9.59, 4.01, 9.84], "O77": [5.38, 1.24, 0.36], "O78": [3.33, -0.32, 5.83], "O79": [6.33, 10.63, 5.29], "O80": [10.3, 9.41, 0.4], "O81": [6.86, 3.3, 4.59], "O82": [6.02, 8.14, 0.68], "O83": [4.99, 3.48, 2.77], "O84": [5.7, 8.91, 9.7], "O85": [4.37, 0.65, 3.6], "O86": [2.46, 1.77, 1.84], "O87": [7.9, 0.17, 0.53], "O88": [1.85, 6.72, 5.0], "O89": [11.48, 3.96, 0.87], "O90": [6.81, 5.27, 6.91], "Si91": [6.59, 3.31, 3.01], "Si92": [3.26, 3.67, 10.72], "Si93": [2.26, 5.2, 2.3], "Si94": [9.12, -0.37, 1.41], "Si95": [0.91, 9.81, 3.16], "Si96": [11.12, 5.43, 1.56], "Si97": [4.96, 9.76, 8.54], "Si98": [8.31, 8.41, 6.26], "Si99": [9.52, 10.05, 4.04], "Si100": [4.74, 8.7, -0.11], "Si101": [7.26, 7.19, 0.26], "Si102": [11.75, 9.94, 8.05], "Si103": [6.94, 1.49, 0.7], "Si104": [8.58, 2.77, 9.56], "Si105": [3.35, 6.29, 4.53], "Si106": [4.61, 0.39, 5.17], "Si107": [8.31, 5.74, 2.7], "Ce108": [7.07, 10.86, 6.71]}}, "gap_in_hse06_ev": 5.88, "gap_in_r2scan_ev": 4.72, "levels": [{"charges": "+1/0", "above_valence_edge_in_hse06_ev": 0.49, "below_conduction_edge_in_hse06_ev": 5.39, "above_valence_edge_in_r2scan_ev": -0.17, "notes_on_hse06": ["Here the spin changes on the atoms beside the Ce, and hardly on the Ce itself."]}, {"charges": "0/−1", "above_valence_edge_in_hse06_ev": 3.4, "below_conduction_edge_in_hse06_ev": 2.48, "above_valence_edge_in_r2scan_ev": 2.95}], "vertical_levels": [{"from_charge": "+1", "to_charge": "0", "above_valence_edge_in_hse06_ev": 2.69, "below_conduction_edge_in_hse06_ev": 3.19}, {"from_charge": "0", "to_charge": "−1", "above_valence_edge_in_hse06_ev": 4.79, "below_conduction_edge_in_hse06_ev": 1.09}, {"from_charge": "−1", "to_charge": "0", "above_valence_edge_in_hse06_ev": 2.06, "below_conduction_edge_in_hse06_ev": 3.82}], "states_in_hse06": [{"charge": "+1", "unpaired_electrons": 1, "carriers": "on or beside the defect", "lowest_of_the_charges_tried_at_fermi_levels": "below 0.49 eV", "formation_energy_in_r2scan_ev": 0.72, "correction_included_in_hse06_ev": 0.44, "bonds_of_the_added_Ce": "O at 2.04, O at 2.08, O at 2.21, O at 2.33, O at 2.41, O at 2.44 Å", "atoms_with_most_spin": [{"atom": "O79", "spin": 0.6, "from_the_added_atom_angstrom": 2.3, "bonds": "Si at 1.63, Ce at 2.33 Å"}, {"atom": "O78", "spin": 0.39, "from_the_added_atom_angstrom": 2.4, "bonds": "Si at 1.62, Ce at 2.44 Å"}], "other_minima": [{"uncorrected_energy_over_this_in_hse06_ev": -0.33, "unpaired_electrons": 1, "carriers": "some trapped elsewhere in the film"}, {"uncorrected_energy_over_this_in_hse06_ev": 0.44, "unpaired_electrons": 1}], "unpaired_electrons_tried_in_either_method": [1], "starts": {"HSE06": 3, "r²SCAN": 11}, "largest_force_ev_per_angstrom": 0.035, "relaxed_positions_of_atoms_that_moved_over_0.15_angstrom": {"Hf1": [3.24, 3.24, 6.45], "Hf2": [8.91, 5.54, 5.99], "Hf7": [3.41, 2.92, 3.3], "Hf9": [6.74, 3.31, 6.43], "Hf10": [3.41, 0.76, 0.68], "Hf11": [0.34, 3.49, 4.71], "Hf12": [5.6, 7.03, 6.89], "Hf14": [1.86, 0.74, 9.15], "O20": [2.07, 2.28, 4.87], "O22": [9.57, 7.25, 6.94], "O24": [2.83, 4.5, 1.02], "O27": [7.15, 8.24, 6.64], "O30": [8.9, 8.83, 4.87], "O31": [7.34, 1.46, 6.61], "O33": [0.79, 6.06, 1.61], "O34": [4.35, 7.14, 5.3], "O37": [-0.57, 2.8, 3.16], "O40": [4.53, 8.79, 7.44], "O42": [5.91, 10.93, 8.0], "O44": [4.95, 3.69, 7.36], "O45": [2.06, -0.67, 7.3], "O49": [7.58, 4.49, 2.24], "O51": [9.98, 5.58, 2.66], "O52": [3.73, 4.61, 4.86], "O53": [2.05, 9.69, 4.53], "O54": [8.74, -0.98, 2.85], "O56": [3.83, 10.6, 9.5], "O57": [8.81, 10.07, 7.07], "O61": [4.7, 4.0, 10.28], "O62": [3.23, 6.35, 2.89], "O68": [10.93, 5.93, 11.38], "O69": [11.25, 9.46, 4.02], "O70": [12.45, 10.53, 9.41], "O71": [4.55, 2.03, 5.06], "O73": [11.46, 11.14, 7.01], "O75": [1.73, 4.32, 3.31], "O78": [4.37, -0.62, 5.29], "O79": [6.6, 11.03, 3.94], "O81": [6.8, 3.45, 4.49], "O83": [5.06, 3.59, 2.53], "O85": [4.0, 0.9, 2.89], "O86": [2.2, 2.09, 1.86], "O90": [6.98, 5.49, 6.94], "Si93": [2.14, 5.41, 2.15], "Si95": [1.06, 9.81, 3.2], "Si97": [4.98, 9.83, 8.69], "Si98": [8.79, 8.58, 6.49], "Si99": [9.72, 9.98, 4.06], "Si105": [3.3, 6.13, 4.51], "Si106": [4.72, 0.59, 4.27], "Ce108": [6.84, 10.6, 6.21]}}, {"charge": "0", "unpaired_electrons": 0, "lowest_of_the_charges_tried_at_fermi_levels": "above 0.49 eV and below 3.40 eV", "formation_energy_in_r2scan_ev": 0.55, "bonds_of_the_added_Ce": "O at 2.07, O at 2.07, O at 2.09, O at 2.23, O at 2.43, O at 2.92 Å", "other_minima": [{"uncorrected_energy_over_this_in_hse06_ev": 0.33, "unpaired_electrons": 0}], "unpaired_electrons_tried_in_either_method": [0], "starts": {"HSE06": 3, "r²SCAN": 9}, "largest_force_ev_per_angstrom": 0.026, "relaxed_positions_of_atoms_that_moved_over_0.15_angstrom": {"Hf2": [8.92, 5.59, 5.95], "Hf7": [3.46, 2.89, 3.4], "Hf9": [6.78, 3.36, 6.43], "Hf10": [3.4, 0.76, 0.79], "Hf12": [5.62, 7.09, 6.93], "O20": [2.09, 2.27, 4.94], "O22": [9.55, 7.29, 6.93], "O24": [2.83, 4.52, 1.05], "O27": [7.17, 8.33, 6.79], "O28": [2.51, 6.94, 7.62], "O30": [8.75, 8.9, 4.91], "O31": [7.39, 1.54, 6.71], "O33": [0.82, 6.07, 1.75], "O34": [4.4, 7.14, 5.32], "O37": [-0.53, 2.83, 3.22], "O40": [4.5, 8.87, 7.39], "O42": [5.82, 11.02, 8.02], "O44": [4.99, 3.67, 7.43], "O45": [1.71, -0.9, 7.51], "O46": [10.71, 9.05, 8.79], "O47": [7.77, 2.26, 10.86], "O49": [7.56, 4.51, 2.24], "O50": [1.62, 0.21, 11.54], "O51": [9.98, 5.59, 2.67], "O52": [3.82, 4.55, 4.95], "O53": [1.76, 9.43, 4.54], "O56": [3.76, 10.59, 9.53], "O57": [8.89, 10.13, 7.11], "O58": [7.4, 3.47, 8.61], "O60": [8.89, 3.64, 6.32], "O63": [3.02, 2.07, 10.56], "O70": [12.34, 10.66, 9.54], "O71": [4.55, 2.0, 5.18], "O75": [1.8, 4.3, 3.39], "O78": [3.3, -0.28, 5.46], "O79": [6.13, 10.68, 4.34], "O81": [6.83, 3.42, 4.48], "O83": [5.07, 3.56, 2.54], "O85": [3.97, 0.86, 3.01], "O86": [2.21, 2.1, 1.96], "O88": [1.99, 6.68, 5.13], "O89": [11.47, 4.07, 0.98], "O90": [6.97, 5.54, 6.86], "Si93": [2.18, 5.38, 2.23], "Si97": [4.92, 9.88, 8.67], "Si98": [8.79, 8.63, 6.53], "Si102": [11.9, 9.93, 8.05], "Si105": [3.39, 6.06, 4.56], "Si106": [4.39, 0.45, 4.52], "Ce108": [6.9, 10.68, 6.28]}}, {"charge": "−1", "unpaired_electrons": 1, "carriers": "on or beside the defect", "lowest_of_the_charges_tried_at_fermi_levels": "above 3.40 eV", "formation_energy_in_r2scan_ev": 3.51, "correction_included_in_hse06_ev": -0.1, "bonds_of_the_added_Ce": "O at 2.19, O at 2.19, O at 2.21, O at 2.45, O at 2.48, O at 2.99, O at 3.07 Å", "atoms_with_most_spin": [{"atom": "Ce108", "spin": 0.99}], "unpaired_electrons_tried_in_either_method": [1], "starts": {"HSE06": 1, "r²SCAN": 9}, "largest_force_ev_per_angstrom": 0.031, "relaxed_positions_of_atoms_that_moved_over_0.15_angstrom": {"Hf1": [3.32, 3.2, 6.47], "Hf2": [8.93, 5.73, 5.94], "Hf7": [3.4, 2.97, 3.34], "Hf9": [6.91, 3.38, 6.4], "Hf10": [3.38, 0.77, 0.78], "Hf11": [0.29, 3.43, 4.84], "Hf12": [5.67, 7.14, 6.95], "Hf14": [1.86, 0.74, 9.17], "Hf18": [9.54, 1.17, 6.8], "O20": [2.05, 2.32, 4.91], "O22": [9.66, 7.41, 6.89], "O24": [2.82, 4.55, 1.07], "O26": [12.11, 2.53, 9.69], "O27": [7.24, 8.35, 6.84], "O28": [2.57, 6.91, 7.65], "O30": [8.76, 8.93, 4.88], "O31": [7.49, 1.56, 6.62], "O33": [0.77, 6.08, 1.7], "O34": [4.4, 7.2, 5.34], "O37": [-0.56, 2.79, 3.23], "O38": [8.07, 6.16, 4.25], "O39": [10.99, 5.55, 5.74], "O40": [4.57, 8.9, 7.43], "O41": [11.31, 2.2, 6.27], "O42": [5.74, 11.16, 8.09], "O44": [5.05, 3.7, 7.37], "O45": [1.97, -0.73, 7.47], "O47": [7.78, 2.24, 10.87], "O48": [0.75, 8.27, 6.92], "O49": [7.57, 4.49, 2.22], "O50": [1.61, 0.16, 11.58], "O51": [9.96, 5.57, 2.69], "O52": [3.78, 4.63, 4.91], "O53": [1.74, 9.43, 4.63], "O54": [8.53, -0.95, 2.79], "O55": [9.29, 0.41, 4.94], "O56": [3.73, 10.55, 9.61], "O57": [9.0, 10.24, 7.03], "O58": [7.42, 3.45, 8.6], "O59": [2.14, 4.61, 9.96], "O60": [8.93, 3.82, 6.27], "O61": [4.63, 4.06, 10.27], "O62": [3.24, 6.37, 2.95], "O63": [3.03, 2.07, 10.55], "O66": [4.08, 9.9, 0.8], "O68": [10.96, 5.96, 11.44], "O70": [12.42, 10.56, 9.53], "O71": [4.5, 2.08, 5.04], "O73": [11.52, 11.04, 7.05], "O75": [1.72, 4.35, 3.39], "O78": [3.34, -0.18, 5.31], "O79": [6.14, 10.79, 4.09], "O81": [6.81, 3.43, 4.46], "O83": [5.05, 3.61, 2.51], "O85": [3.92, 0.97, 2.88], "O86": [2.15, 2.17, 1.91], "O88": [1.97, 6.76, 5.17], "O90": [7.02, 5.61, 6.92], "Si91": [6.61, 3.36, 2.87], "Si93": [2.12, 5.42, 2.24], "Si97": [4.95, 9.95, 8.72], "Si98": [8.83, 8.74, 6.52], "Si106": [4.42, 0.53, 4.36], "Ce108": [6.74, 10.69, 6.2]}}]}